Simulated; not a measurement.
{"formula": "ScAgAu2Zn2", "space_group": "P-3m1", "property": "Bader charges", "method": {"name": "r²SCAN, with Bader's analysis of the density", "program": "our DFT code", "known_error": "In our tests on over 100 crystals, our DFT code's and VASP's mean charges of an element differed by 0.01 e in the median, and by about 0.3 e at most, in perchlorates, where our DFT code's match a calculation with all the electrons."}, "notes": ["A Bader charge is not an oxidation state: in a salt it's usually smaller, and in an alloy it also counts how the atoms share the space.", "Our own script averages the atoms' charges, and gives any maximum of the density on a bond between two like atoms of a non-metal or metalloid to those atoms.", "Electrons between the atoms, as in an electride, count as an atom's unless the density has a maximum there.", "The values leave out spin–orbit coupling."], "structure": {"cell": {"a": 4.459, "c": 5.965}, "sites": [["Sc", "1a", 0, 0, 0], ["Ag", "1b", 0, 0, 0.5], ["Au", "2d", "1/3", "2/3", 0.2427], ["Zn", "2d", "1/3", "2/3", 0.7156]], "relaxed_in": "r²SCAN", "starting_structure": "a calculated one from the Alexandria database"}, "values": {"mean_charges_e": {"Sc": 1.68, "Ag": -0.14, "Au": -1.1, "Zn": 0.33}, "mean_basin_volumes_Å3": {"Sc": 11.0, "Ag": 17.6, "Au": 23.7, "Zn": 13.3}}, "ground_state": {"method": "r²SCAN", "program": "our DFT code", "energy_above_hull_meV_per_atom": 21, "magnetic_order": "none"}, "run_times": {"this_property": ["Our DFT code, r²SCAN single point with Bader charges (6 atoms, 972 k-points): 19 s on 4 vCPUs (AMD EPYC)."]}}